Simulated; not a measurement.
{"formula": "Cr4AuGaC2", "space_group": "P-6m2", "property": "Bader charges", "method": {"name": "r²SCAN, with Bader's analysis of the density", "program": "our DFT code", "known_error": "In our tests on over 100 crystals, our DFT code's and VASP's mean charges of an element differed by 0.01 e in the median, and by about 0.3 e at most, in perchlorates, where our DFT code's match a calculation with all the electrons."}, "notes": ["Sites are numbered by element in the order of the structure's list, and are given only where an element's atoms differ by 0.05 e or more.", "A Bader charge is not an oxidation state: in a salt it's usually smaller, and in an alloy it also counts how the atoms share the space.", "Our own script averages the atoms' charges, and gives any maximum of the density on a bond between two like atoms of a non-metal or metalloid to those atoms.", "Electrons between the atoms, as in an electride, count as an atom's unless the density has a maximum there.", "The values leave out spin–orbit coupling.", "The remaining notes are on the crystal's structure and ground state.", "r²SCAN puts the magnetic metals Cr, Fe and Co too low in energy beside many of their compounds, so one that has been made can seem unstable, most of all where that element is among its competing phases.", "r²SCAN can give a metal moments that are too large, or that the real one lacks, and can choose the wrong order."], "values": {"mean_charges_e": {"Cr": 1.1, "Au": -0.76, "Ga": -0.47, "C": -1.59}, "charges_of_unlike_sites_e": {"Cr1": 1.03, "Cr2": 1.17}, "mean_basin_volumes_Å3": {"Cr": 9.6, "Au": 20.8, "Ga": 18.0, "C": 10.2}}, "structure": {"cell": {"a": 2.973, "c": 12.735}, "sites": [["Cr", "2g", 0, 0, 0.336], ["Cr", "2h", "1/3", "2/3", 0.1737], ["Au", "1a", 0, 0, 0], ["Ga", "1d", "1/3", "2/3", 0.5], ["C", "2i", "2/3", "1/3", 0.2548]], "relaxed_in": "r²SCAN", "starting_structure": "a calculated one from the Open Quantum Materials Database"}, "ground_state": {"method": "r²SCAN", "program": "our DFT code", "energy_above_hull_meV_per_atom": 48, "magnetic_order": "ferrimagnetic"}, "run_times": {"this_property": ["Our DFT code, r²SCAN single point with Bader charges (8 atoms, 1,156 k-points, spin-polarised): 2.0 min on 4 vCPUs (Intel Xeon)."]}}